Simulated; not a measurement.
{"formula": "Ca3Pt4Sn4", "space_group": "I-43m", "property": "Mössbauer parameters", "of": {"nucleus": "119Sn"}, "method": {"name": "r²SCAN", "program": "dft", "known_error": "In our tests its isomer shifts missed 27 measured ones by 0.12 mm/s on average, and its splittings were typically a quarter off, and too large for tin(II)."}, "notes": ["The parameters are for atoms at rest. Velocities are for the γ ray of 23.87 keV. The splitting has the sign of eQVzz, for the excited level's tabulated quadrupole moment Q of −132 mb (Stone, IAEA, INDC(NDS)-0833, 2021).", "The isomer shift is against CaSnO₃ or SnO₂, from the density at the nucleus by a straight line that is fitted to the measured shifts of 27 sites. How well it ranks similar crystals hasn't been tested.", "Spin–orbit coupling is left out, which can move the gradients at and beside Pt and Sn. In our tests it moved some heavy elements' by next to nothing, and Bi's in Bi₂Se₃ by over half."], "structure": {"cell": {"a": 8.145}, "sites": [["Ca", "6b", 0, 0.5, 0.5], ["Pt", "8c", 0.1418, 0.1418, 0.1418], ["Sn", "8c", 0.3191, 0.3191, 0.3191]], "relaxed_in": "r²SCAN", "starting_structure": "a guess, made by putting other elements into a known structure and scaling its cell"}, "values": {"sites": {"Sn": {"isomer_shift_mm_per_s": 1.68, "quadrupole_splitting_mm_per_s": 1.55, "Vzz_1e21_V_per_m2": -18.7, "asymmetry": 0, "Vzz_axis": "along ⟨111⟩ (towards a neighbouring Pt)"}}}, "ground_state": {"method": "r²SCAN", "program": "dft", "energy_above_hull_meV_per_atom": 193, "magnetic_order": "none"}, "notes_on_the_results": {"notes": ["By Löwdin's projections, Sn's valence shell holds 1.46 s and 3.01 p electrons, of which the p orbital along the axis of Vzz holds 1.05 electrons, and the two across it 0.98 each on average. These counts move charge from anions to cations, so they compare only between sites with like neighbours, and to about 0.03 electron. In our tests an imbalance of under 0.2 electron followed the gradient poorly. In a few test crystals an s electron was worth about +3.6 mm/s of shift, and a p electron −0.4."]}, "run_times": {"this_property": ["r²SCAN single point with electric field gradients, 2 runs (11 atoms): 29 s (7×7×7 k-mesh) and 42 s (9×9×9 k-mesh) on 4 vCPUs (Intel Xeon).", "r²SCAN single point (11 atoms, 7×7×7 k-mesh): 33 s on 4 vCPUs (Intel Xeon).", "Together these used 6.9 vCPU-minutes."]}}